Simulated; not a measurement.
{"formula": "K6H2Cl3F", "space_group": "C2/m", "property": "spin–orbit splittings at the band edges", "method": {"name": "r²SCAN with spin–orbit coupling", "program": "dft", "known_error": "In our tests on 11 semiconductors with no atom heavier than tellurium, r²SCAN's split-off energies were typically 5% under the measured ones (in Carrier and Wei, arXiv:cond-mat/0403409), while its gaps are usually too narrow, and its spin splittings have had only one test against measurement (Sakano et al., arXiv:1205.3005)."}, "notes": ["The bands, and so the gap, were made self-consistent with spin–orbit coupling, with no atom moved.", "The crystal has an inversion, which with time reversal keeps every level twofold, so no band's spins are split.", "Coordinates of k are in the reciprocal axes of the conventional cell.", "The remaining notes are on the crystal's structure and ground state.", "The gap in r²SCAN+rVV10 is typically 20 to 30% too narrow, by our tests."], "structure": {"cell": {"a": 18.163, "b": 4.146, "c": 8.345, "beta": 103.83}, "sites": [["K", "4i", 0.1561, 0, 0.5946], ["K", "4i", 0.1724, 0, 0.0693], ["K", "4i", 0.4956, 0, 0.2749], ["H", "4i", 0.3355, 0, 0.1702], ["Cl", "2a", 0, 0, 0], ["Cl", "4i", 0.3319, 0, 0.6652], ["F", "2c", 0, 0, 0.5]], "relaxed_in": "r²SCAN+rVV10", "starting_structure": "a calculated one from the Alexandria database"}, "values": {"r²SCAN_gap_without_the_coupling_eV": 4.65, "r²SCAN_gap_with_the_coupling_eV": 4.65, "valence_top_at": "near k = (0.92, 0.42, −0.5)", "conduction_bottom_at": "near k = (0.67, 0, −0.38)", "valence_spin_splitting_meV": 0, "valence_spin_splitting_coefficient_α_eV_Å": 0, "conduction_spin_splitting_meV": 0, "conduction_spin_splitting_coefficient_α_eV_Å": 0}, "ground_state": {"method": "r²SCAN+rVV10", "program": "dft", "energy_above_hull_meV_per_atom": 26, "magnetic_order": "none"}, "notes_on_the_results": {"notes": ["Without the coupling, neither edge is a threefold level that lies clear of the other bands, so no split-off energy is given."]}, "run_times": {"this_property": ["r²SCAN single point, 2 runs (12 atoms): 10 s (36 k-points) and 20 s (135 k-points) on 4 vCPUs (Intel Xeon).", "r²SCAN single point with band energies (12 atoms, 36 k-points, bands at 87 k-points): 9 s on 16 vCPUs (Intel Xeon).", "r²SCAN single point with band energies, 2 runs (12 atoms, 36 k-points): 15 s (bands at 22 k-points) and 19 s (bands at 37 k-points) on 4 vCPUs (Intel Xeon).", "r²SCAN+SOC single point with band energies (12 atoms, 36 k-points, with a search for the band edges over many further k-points): 14 s on 16 vCPUs (Intel Xeon).", "Together these used 10 vCPU-minutes."]}}